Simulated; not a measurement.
{"fragment": "OOH", "formula": "HO2", "covered_by": "hfac*, 2 in the cell, or 1.3 a nm²", "abbreviations": {"hfac": "hexafluoroacetylacetonate, C5HO2F6"}, "face": "Ru(0001)", "about": "Part of a network of reactions for the thermal atomic layer deposition of Ru on itself. The slab was cut from the crystal at rev-vdW-DF2's lattice (a = 2.711, c = 4.276 Å), and is 6.4 Å thick, with its lowest 50% of atoms held. In rev-vdW-DF2's tests of this slab with Cl, CO and an adatom, a finer k-mesh than the energies' moved an energy of adsorption by up to 0.01 eV (0.5%), a wider cell (where the site was the same) by 0.01 eV (0.6%), and more held layers by 0.07 eV (3.3%), where the percentages are of those energies' mean size.", "method": "Plane-wave PAW DFT in our DFT code. rev-vdW-DF2 made the structures and vibrations, from starts that learned potentials proposed, and r²SCAN+rVV10, optB88-vdW and RPBE are single points on those structures. optB88-vdW is close kin to rev-vdW-DF2, so their agreement shows little. RPBE has no dispersion, so it binds large fragments too weakly, to the slab and to each other. A star marks what is adsorbed. Energies are electronic, with no zero-point energy unless they say so. PET-MAD ran with D3 dispersion. The slab is Ru100, with its lowest 50 atoms held, in a cell of 1.59 nm² by 25 Å, with a dipole correction. Its k-mesh is 2×2 shifted for structures and 3×3 shifted for energies, which are extrapolated from a Gaussian smearing of 0.2 eV. Each energy had a search for lower electronic states. rev-vdW-DF2's also tested for a magnet, and the other methods have spin only where it found one. In a bond or a structure the slab's atoms are marked (s) and the layer's (l), and z is from the slab's highest atom under the layer alone. Atoms count as bonded within 1.22 times the sum of their covalent radii plus 0.1 Å, and hollows of different stacking aren't told apart. Wavenumbers are with the slab held still, so by the reduced mass the stretch of a bond to one of its atoms is too low, by up to about half where that atom is much the lighter. The layer is held still too, so the stretch of a heavy atom's bond to one of its light atoms can be several times too low. The layer's copies are spectators, and whatever the equation names is added to them. Every structure has that same count, which stay whole on the slab but are arranged anew, and its energy is taken against the layer alone, as its own search arranged it, which needn't be the lowest way. What is added can squeeze the spectators into the rest of a small cell, which can cost more than on a wide face at this coverage. Only a metal atom that is added, bare or in a complex, may bond to spectators, and not if one of its ligands is their like. Any other bond to one counts as another species, and so as another step. Whether such a layer would form, or last at a process's temperature, isn't tested here.", "the_layer_alone_in_rev-vdW-DF2": {"copies_by_their_bonds": {"C to 1 Ru (×2); C to 2 Ru; O to 2 Ru (×2)": 2}}, "known_errors": ["Against 9 binding energies of H, O and small molecules on Ru, Rh and Ir, derived from measurements, the mean absolute error was 0.33 eV (29% of the mean size) in rev-vdW-DF2, 0.49 (43%) in r²SCAN+rVV10, 0.33 (29%) in optB88-vdW and 0.29 (25%) in RPBE. In rev-vdW-DF2, all of them were too strong. RPBE's error is mostly that of NH₃ and two alkanes, which it binds too weakly or not at all. In rev-vdW-DF2, 7 differences between them of over 0.2 eV (0.61 on average) were 25% off, and 100% had the right sign. So rev-vdW-DF2 missed our pass mark (0.2 eV and 25%, with differences under 50% off and 85% right in sign). Trends between faces are barely tested. No measured case had a halogen, a precursor or a large ligand, or was on Mo or a compound.", "That check is of clean faces. Among spectators only two values were checked, water's binding among O on Ru and CO's barrier to burning among O on Rh (with 0.44 of a layer, against the measured 0.5), and the mean absolute error was 0.18 eV (20% of the mean size) in rev-vdW-DF2, 0.33 (37%) in r²SCAN+rVV10, 0.18 (21%) in optB88-vdW and 0.27 (30%) in RPBE. These are too few for a pass.", "A lower arrangement may exist. A fragment that is no step's reactant has seldom had such a start.", "Of 161 random states and tops on covered faces, a search twice as long from another seed found one lower by over 0.1 eV for 29 (18%), by 1.12 eV at most, and only a higher one for 25. It found one for 1 of the 2 that had none.", "In 14 random cases with no spin in the narrower cells, VASP's r²SCAN+rVV10 gave the saddles' heights over their two ends within 0.008 eV of this program's on average (1.0% of their mean size), and 0.04 eV at worst."], "search": "The learned potential PET-MAD relaxed 69 starts, and then 48 changes to the lowest. Some were set aside, as it broke up (33 starts); it bonded to a spectator (1 start). Another learned potential relaxed the lowest again. DFT relaxed 4 of the proposed structures.", "reaction": "2 H2O(g) → OOH* + 1.5 H2(g)", "its_energy_eV": {"covered": {"rev-vdW-DF2": 2.5, "r²SCAN+rVV10": 2.64, "optB88-vdW": 2.4, "RPBE": 3.19, "range": "0.79 eV, 29% of their mean size (0.24 eV without RPBE)", "signs": "agree"}}, "in_rev-vdW-DF2": {"bonded": "O to 3 Ru", "bonds_to_the_slab_Å": {"O1–Ru(s)": [2.12, 2.13, 2.17]}, "own_bonds_Å": {"O1–O2": 1.53, "O2–H3": 0.98}, "bader_charge_e": -0.57, "bader_charges_e": {"O1": -0.59, "O2": -0.53, "H3": 0.56}, "work_function_eV": {"the_layer_alone": 5.59, "with_it": 5.61}, "wavenumbers_cm-1": "54 69 199 286 325 342 463 1235 3545", "to_the_nearest_spectators_Å": ["H3–O(l) 2.90", "O1–O(l) 3.58"], "structure_Å": "O1 0.00 0.00 1.38; O2 -0.04 0.07 2.91; H3 -0.14 1.04 3.01; Ru(s) 0.01 -1.61 -0.08; Ru(s) -1.30 0.71 -0.15; Ru(s) 1.37 0.69 -0.11; O(l) -1.40 3.27 1.65; O(l) -3.53 -0.53 1.63"}, "notes": ["So that value says nothing of the layer's effect, and isn't given."], "run_times": ["a search for a fragment's layers with the learned potential PET-MAD (212 atoms): 6,185 s on 16 vCPUs (AMD EPYC).", "anneals by molecular dynamics, and relaxations with a learned potential, and not DFT (128 atoms): 89 s on one shared H100.", "relaxations with a learned potential, and not DFT, 2 runs (128 to 131 atoms): 2 s each on one shared H100.", "rev-vdW-DF2 relaxation of a slab in our DFT code, 8 runs (128 to 131 atoms): 179 to 887 s each on 16 vCPUs (AMD EPYC, Intel Xeon).", "a run of our DFT code that needed more memory (128 atoms): 363 s on 16 vCPUs (AMD EPYC).", "rev-vdW-DF2 single point on a slab in our DFT code, with a search for lower electronic states (128 atoms): 447 s on 32 vCPUs (AMD EPYC).", "a search for a fragment's poses with the learned potential PET-MAD (103 atoms): 250 s on 16 vCPUs (Intel Xeon).", "a search for a fragment's poses among spectators with the learned potential PET-MAD (131 atoms): 759 s on 16 vCPUs (Intel Xeon).", "rev-vdW-DF2 single point on a slab in our DFT code, with a search for lower electronic states, 3 runs (128 to 131 atoms): 69 to 1,318 s each on 16 vCPUs (AMD EPYC, Intel Xeon).", "r²SCAN+rVV10 single point on a slab in our DFT code, with a search for lower electronic states, 2 runs (128 to 131 atoms): 574 to 761 s each on 16 vCPUs (Intel Xeon).", "optB88-vdW single point on a slab in our DFT code, with a search for lower electronic states, 2 runs (128 to 131 atoms): 127 to 141 s each on 16 vCPUs (AMD EPYC).", "RPBE single point on a slab in our DFT code, with a search for lower electronic states, 2 runs (128 to 131 atoms): 100 to 119 s each on 16 vCPUs (AMD EPYC).", "rev-vdW-DF2 force constants of an adsorbate by finite differences in our DFT code (131 atoms): 684 s on 16 vCPUs (AMD EPYC)."]}